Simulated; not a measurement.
{"formula": "MgInCl3", "space_group": "Pnma", "property": "effective masses", "method": {"name": "r²SCAN+rVV10 without spin–orbit coupling or phonons, as the bare bands' conductivity masses, averaged over each edge's carriers at 300 K", "program": "The DFT code and BoltzTraP2 26.3.1", "known_error": "In our tests against HSE06 with spin–orbit coupling, r²SCAN's mean masses were 8% off for the electrons of 12 semiconductors and 13% off for the holes of nine, which were mostly too light."}, "notes": ["A carrier's mass is the harmonic mean over directions.", "The distance to the next band is the least at one k-point, among the states within 0.1 eV of the edge.", "Spin–orbit coupling on its heavy atoms can change the masses markedly.", "Coordinates of k are in the reciprocal axes of the conventional cell.", "The remaining notes are on the crystal's structure and ground state.", "The gap of a halide in r²SCAN+rVV10 is typically 25 to 35% too narrow, by our tests."], "caution": "Some of these results are doubtful; see the notes after them.", "structure": {"cell": {"a": 8.948, "b": 3.699, "c": 14.638}, "sites": [["Mg", "4c", 0.1602, 0.25, 0.0547], ["In", "4c", 0.4628, 0.25, 0.8242], ["Cl", "4c", 0.0233, 0.25, 0.9018], ["Cl", "4c", 0.177, 0.25, 0.5005], ["Cl", "4c", 0.2714, 0.25, 0.2065]], "relaxed_in": "r²SCAN+rVV10", "starting_structure": "a calculated one from the Alexandria database"}, "values": {"electron_mass_mₑ": 0.47, "electron_masses_by_direction_mₑ": {"along b": 0.21, "along a": 0.6, "along c": 29}, "electron_density_of_states_mass_mₑ": 1.5, "effective_density_of_conduction_states_at_300_K_per_cm3": 4.7e+19, "conduction_bottom_at": "near k = (0, 0.5, 0)", "distance_to_the_next_conduction_band_eV": 0.0, "hole_mass_mₑ": 1.3, "hole_masses_by_direction_mₑ": {"along a": 0.68, "along b": 1.4, "along c": 7.4}, "hole_density_of_states_mass_mₑ": 3.3, "effective_density_of_valence_states_at_300_K_per_cm3": 1.5e+20, "valence_top_at": "near k = (0.09, 0, 0.06)", "distance_to_the_next_valence_band_eV": 0.0}, "ground_state": {"method": "r²SCAN+rVV10", "program": "dft", "energy_above_hull_meV_per_atom": 0, "magnetic_order": "none"}, "notes_on_the_results": {"notes": ["HSE06 puts the valence top near k = (0, 0.48, 0), so the holes' masses may differ from these."]}, "run_times": {"this_property": ["r²SCAN+rVV10 single point with band energies, 6 runs (20 atoms, 20 k-points): from 14 s (bands at 36 k-points) to 47 s (bands at 320 k-points) on 16 vCPUs (Intel Xeon), summing to 3.0 min.", "r²SCAN+rVV10 single point with band energies (20 atoms, 20 k-points, bands at 2 k-points): 15 s on 4 vCPUs (Intel Xeon).", "BoltzTraP2, band interpolation and Boltzmann transport (20 atoms, 4 bands, 735 irreducible k-points): 21 s on 4 vCPUs (Intel Xeon).", "Together these used 50 vCPU-minutes."]}}